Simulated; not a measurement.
{"formula": "TiAl", "space_group": "P4/mmm", "property": "vacancy", "of": {"defect": "Ti vacancy", "charge": 0}, "method": {"name": "r²SCAN supercell, relaxed in a fixed cell", "program": "dft", "known_error": "In 25 pure metals the vacancy's energy was 0.3 eV from the measured one on average and up to 1.1 eV off; no alloy or metallic compound was checked, and of magnetic compounds only two oxides, whose O vacancies were 0.3 and 0.9 eV too high."}, "caution": "The crystal's structure or ground state is in some doubt; see the notes after the results.", "structure": {"cell": {"a": 2.81, "c": 4.075}, "sites": [["Ti", "1a", 0, 0, 0], ["Al", "1d", 0.5, 0.5, 0.5]], "relaxed_in": "r²SCAN", "starting_structure": "a calculated one from the Materials Project"}, "values": {"formation_energy_with_its_atom_put_in_its_element_eV": null, "element_as": null, "change_of_net_moment_muB": null}, "ground_state": {"method": "r²SCAN", "program": "dft", "energy_above_hull_meV_per_atom": 0, "magnetic_order": "antiferromagnetic", "kind_of_order_is_decided_in_this_method": false}, "notes_on_the_results": {"notes": ["Its energy isn't settled. It changes the moments of atoms over 5.7 Å away by up to 0.6 μB, so the supercell has left the crystal's magnetic state. In a supercell of 48 atoms that repeats every 9.4 Å, the calculation gave 1.91 eV for the vacancy, against ω-Ti (space group P6/mmm, lower in r²SCAN than its usual form). The cell's net moment changed by 4.46 μB. A lone vacancy's energy in this crystal may be very different, so nothing here counts as a value. A learned potential (PET-OMat) gave DFT its first guess.", "The remaining notes are on the crystal's structure and ground state.", "The magnetic order is undecided, since the lowest states are too close to rank with confidence. Only some starts reach its moments, and DFT often gives such a metal moments that the real one lacks, so this one's may not be real."]}, "run_times": {"this_property": ["The learned potential PET-OMat, relaxations of a supercell with a vacancy (47 atoms, 1 defect position): 30 s on 16 vCPUs (AMD EPYC).", "r²SCAN relaxation in a fixed cell, with its SCF unconverged (47 atoms, 3×3×3 k-mesh, spin-polarised): 6.0 min on 16 vCPUs (AMD EPYC).", "r²SCAN relaxation in a fixed cell (47 atoms, 3×3×3 k-mesh, spin-polarised, 4 steps): 37 min on 32 vCPUs (Intel Xeon).", "r²SCAN relaxation in a fixed cell (48 atoms, 3×3×3 k-mesh, spin-polarised, 3 steps): 6.9 min on 16 vCPUs (Intel Xeon).", "r²SCAN single point, 4 runs (spin-polarised): from 72 s (4 atoms, 2,520 k-points) to 23 min (47 atoms, 210 k-points) on 16 vCPUs, summing to 56 min.", "r²SCAN single point (4 atoms, 324 k-points, spin-polarised): 14 s on 4 vCPUs (AMD EPYC).", "Together these used 38 vCPU-hours.", "Its runs, timed or not, include those on the perfect crystal, but not any shared ones behind its element's energy."]}}